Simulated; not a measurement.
{"formula": "Li2AgSbSe4", "space_group": "I-4", "property": "spin–orbit splittings at the band edges", "method": {"name": "r²SCAN with spin–orbit coupling", "program": "dft", "known_error": "In our tests on 11 semiconductors with no atom heavier than tellurium, r²SCAN's split-off energies were typically 5% under the measured ones (in Carrier and Wei, arXiv:cond-mat/0403409), while its gaps are usually too narrow, and its spin splittings have had only one test against measurement (Sakano et al., arXiv:1205.3005)."}, "notes": ["The bands, and so the gap, were made self-consistent with spin–orbit coupling, with no atom moved.", "The remaining notes are on the crystal's structure and ground state.", "r²SCAN+rVV10 puts Cu's and Ag's filled d levels too high, so such a compound's gap is typically 0.6 to 1.1 eV too narrow, and can close."], "structure": {"cell": {"a": 5.943, "c": 11.628}, "sites": [["Li", "2a", 0, 0, 0], ["Li", "2c", 0, 0.5, 0.25], ["Ag", "2b", 0, 0, 0.5], ["Sb", "2d", 0, 0.5, 0.75], ["Se", "8g", 0.2352, 0.2485, 0.8741]], "relaxed_in": "r²SCAN+rVV10", "starting_structure": "a calculated one from the Alexandria database"}, "values": {"r²SCAN_gap_without_the_coupling_eV": 1.19, "r²SCAN_gap_with_the_coupling_eV": 1.12, "valence_top_at": "Γ", "conduction_bottom_at": "Γ", "valence_split_off_energy_eV": 0.24, "valence_spin_splitting_meV": 0, "valence_spin_splitting_coefficient_α_eV_Å": "under 0.05", "conduction_spin_splitting_meV": 0, "conduction_spin_splitting_coefficient_α_eV_Å": 0.08}, "ground_state": {"method": "r²SCAN+rVV10", "program": "dft", "energy_above_hull_meV_per_atom": 36, "magnetic_order": "none"}, "notes_on_the_results": {"notes": ["Without the coupling, the valence edge at Γ has three levels within 68 meV. With it, the second pair of levels there lies 29 meV lower than the first, and the third 262 meV lower. That fits one threefold level which the crystal field has split, with a split-off energy of 241 meV, though the levels' orbitals weren't examined.", "Without the coupling, the conduction edge isn't a threefold level that lies clear of the other bands, so it gets no split-off energy.", "Spins at the valence edge: the band's two branches lie within 1 meV of each other. Near Γ they have no splitting that is linear in k, or one with a coefficient under 0.05 eV Å. The fit gives about 0.010, which is too small to be resolved here.", "Spins at the conduction edge: the band's two branches lie within 1 meV of each other. Near Γ they part by 2αk, with a linear coefficient α of 0.08 eV Å across [0 0 1] and next to nothing along it. The spins turn the opposite way to k as k goes round the point, in Dresselhaus's pattern. Their component along any one axis makes up at most 50% of their squared length, with each direction of k weighted by its splitting squared. Rashba's pattern makes up 0% of the spins' squared length, with the same weights."]}, "run_times": {"this_property": ["r²SCAN single point, 2 runs (8 atoms): 14 s (4×4×4 k-mesh) and 26 s (200 k-points) on 4 vCPUs (Intel Xeon).", "r²SCAN single point with band energies, 2 runs (8 atoms, 4×4×4 k-mesh): 10 s (bands at 3 k-points) and 25 s (bands at 62 k-points) on 4 vCPUs (Intel Xeon).", "r²SCAN+SOC single point with band energies (8 atoms, 4×4×4 k-mesh, with a search for the band edges over many further k-points): 26 s on 16 vCPUs (Intel Xeon).", "Together these used 12 vCPU-minutes."]}}